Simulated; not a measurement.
{"formula": "Sc4CoPd", "space_group": "C2/c", "property": "Bader charges", "method": {"name": "r²SCAN, with Bader's analysis of the density", "program": "our DFT code", "known_error": "In our tests on over 100 crystals, our DFT code's and VASP's mean charges of an element differed by 0.01 e in the median, and by about 0.3 e at most, in perchlorates, where our DFT code's match a calculation with all the electrons."}, "notes": ["A Bader charge is not an oxidation state: in a salt it's usually smaller, and in an alloy it also counts how the atoms share the space.", "Our own script averages the atoms' charges, and gives any maximum of the density on a bond between two like atoms of a non-metal or metalloid to those atoms.", "Electrons between the atoms, as in an electride, count as an atom's unless the density has a maximum there.", "The remaining notes are on the crystal's structure and ground state.", "r²SCAN puts the magnetic metals Cr, Fe and Co too low in energy beside many of their compounds, so one that has been made can seem unstable, most of all where that element is among its competing phases.", "r²SCAN can give a metal moments that are too large, or that the real one lacks, and can choose the wrong order."], "values": {"mean_charges_e": {"Sc": 1.27, "Co": -2.41, "Pd": -2.69}, "mean_basin_volumes_Å3": {"Sc": 14.3, "Co": 25.9, "Pd": 36.9}}, "structure": {"cell": {"a": 8.16, "b": 12.068, "c": 5.591, "beta": 119.34}, "sites": [["Sc", "8f", 0.1191, 0.1738, 0.0895], ["Sc", "8f", 0.2084, 0.4327, 0.3024], ["Co", "4e", 0, 0.9993, 0.25], ["Pd", "4e", 0, 0.6365, 0.25]], "relaxed_in": "r²SCAN", "starting_structure": "a calculated one from the Alexandria database"}, "ground_state": {"method": "r²SCAN", "program": "our DFT code", "energy_above_hull_meV_per_atom": 55, "magnetic_order": "antiferromagnetic"}, "run_times": {"this_property": ["Our DFT code, r²SCAN single point with Bader charges, 2 runs (24 atoms, 180 k-points, spin-polarised): 3.5 to 8.6 min each on 16 vCPUs (AMD EPYC)."]}}